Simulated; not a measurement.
{"formula": "SrMg3TiN4", "space_group": "I4_1/a", "property": "point defect", "of": {"defect": "interstitial H"}, "method": {"name": "HSE06 supercell at one k-point, with the atoms held where r²SCAN left them after a search in PBEsol, and corrected for its size", "program": "VASP 6.6.1, with our DFT code for the band gap and the permittivities, and pydefect 0.10.1 for the correction", "known_error": "Hydrogen's levels were 0.09 eV from measured ones on average in eight semiconductors, though in wide gaps it came out deep where a shallow state is also seen."}, "notes": ["Charges from +1 to −1 were calculated, in a supercell of 72 atoms whose images lie 10.8 Å apart. There, at one mean-value k-point, away from Γ, VASP relaxed eleven defect structures with PBEsol, and then, with r²SCAN, the best at each charge that the defect held. A relaxation stops, often at its first step in the second functional, once it is predicted to gain under 4 meV more in the first or 8 meV in the second, and that gain is counted. One that runs out of steps may have up to 50 meV left. The size correction (after Kumagai and Oba) uses a static permittivity of 15 to 22 by axis.", "Only its likeliest places were calculated, so a lower one may have been missed. Only the nearest neighbours are listed, so longer bonds may be left out.", "The remaining notes are on the crystal's structure and ground state.", "The gap in r²SCAN is typically 20 to 30% too narrow, by our tests."], "caution": "Some of these results are doubtful; see the notes after them.", "values": {"host_band_gap_eV": 3.59, "stable_charges": [1, -1], "transition_levels": [{"charges": "+1/-1", "above_valence_band_eV": 2.36, "below_conduction_band_eV": 1.23}]}, "structure": {"origin_choice": 2, "cell": {"a": 11.845, "c": 13.731}, "sites": [["Sr", "16f", 0.2446, 0.0042, 0.3155], ["Mg", "16f", 0.0158, 0.4021, 0.8177], ["Mg", "16f", 0.023, 0.4083, 0.5596], ["Mg", "16f", 0.0237, 0.4078, 0.0626], ["Ti", "16f", 0.0273, 0.4205, 0.31], ["N", "16f", 0.0631, 0.0862, 0.4276], ["N", "16f", 0.0657, 0.0787, 0.1943], ["N", "16f", 0.0758, 0.0759, 0.6864], ["N", "16f", 0.0848, 0.0837, 0.9422]], "relaxed_in": "r²SCAN", "starting_structure": "a guess, made by putting other elements into another crystal's structure, and relaxing or resizing it with learned potentials"}, "ground_state": {"method": "r²SCAN", "program": "our DFT code", "energy_above_hull_meV_per_atom": 0, "magnetic_order": "none"}, "notes_on_the_results": {"notes": ["VASP then ran HSE06 on four of the defect's structures and on the perfect cell, with the atoms held. Those are the states that were stable in r²SCAN or might become so, and the hybrid hasn't tested any other charge. The valence-band top is the perfect cell's highest level, moved by r²SCAN's step from its k-point to the true top, and the gap of 3.6 eV is HSE06's by our DFT code.", "As the Fermi level rises through the gap, the defect's charge goes from +1 to −1. (+1/−1) lies 2.36 eV above the valence-band top and 1.23 eV below the conduction-band bottom. It takes more than one electron at once (negative U), and there the charge 0 lies 0.88 eV higher.", "Counting from the valence-band top, the study from r²SCAN's energies, in the same gap, has (+1/−1) at 2.28 eV.", "At a charge of +1, it has 1 N at 1.03 Å. At a charge of −1, it has 2 Ti at 1.97 Å.", "HSE06 often makes so wide a gap too narrow, by a few tenths of an eV or, in the widest, by over 2 eV, so levels may lie further from one edge or both than is given, and one just inside the true gap may be missed."]}, "run_times": {"this_property": ["Our DFT code, r²SCAN single point (72 atoms, 16 k-points): 14 s on 16 vCPUs (Intel Xeon).", "Our DFT code, HSE06 single point with band energies (72 atoms, 2×2×2 k-mesh, bands at 2 k-points): 4.5 min on 32 vCPUs (Intel Xeon).", "Our DFT code, r²SCAN single point with band energies (72 atoms, 3×3×3 k-mesh, bands at 4 k-points): 13 s on 16 vCPUs (AMD EPYC).", "Our DFT code, r²SCAN DFPT Γ-point phonons, permittivity and Born charges with their ground state (72 atoms, 16 k-points, further k-points of its own for the field's response): 10 min on 16 vCPUs (Intel Xeon).", "pydefect, finite-size charge corrections, 19 runs: 2 to 3 s each on 4 vCPUs, summing to 41 s.", "Its runs, timed or not, include those on the perfect crystal, and the semilocal search for the defect's structures."]}}